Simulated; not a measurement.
{"formula": "Sc5Rh6Au", "space_group": "Immm", "property": "Mössbauer parameters", "of": {"nucleus": "197Au"}, "method": {"name": "r²SCAN", "program": "dft", "known_error": "Those of linear gold(I) were 11 to 38% too small, and those of square-planar gold(III) up to 1.9 mm/s off, most of all where the measured one is near zero."}, "notes": ["Spin–orbit coupling is left out, which can move the gradients at and beside Au. In our tests it moved some heavy elements' by next to nothing, and Bi's in Bi₂Se₃ by over half.", "The line was fitted to shifts from −1.47 to +2.45 mm/s, so one outside that range may be further off."], "structure": {"cell": {"a": 4.458, "b": 6.526, "c": 13.378}, "sites": [["Sc", "2a", 0, 0, 0], ["Sc", "4i", 0, 0, 0.3502], ["Sc", "4j", 0.5, 0, 0.1736], ["Rh", "4h", 0, 0.272, 0.5], ["Rh", "8l", 0, 0.2419, 0.1694], ["Au", "2d", 0.5, 0, 0.5]], "relaxed_in": "r²SCAN", "starting_structure": "a guess, made by putting other elements into another crystal's structure, and relaxing or resizing it with learned potentials"}, "values": {"sites": {"Au": {"isomer_shift_mm_per_s": null, "quadrupole_splitting_mm_per_s": 0.41, "Vzz_1e21_V_per_m2": 3.7, "asymmetry": 0.51, "Vzz_axis": "along a"}}}, "ground_state": {"method": "r²SCAN", "program": "dft", "energy_above_hull_meV_per_atom": 0, "magnetic_order": "none"}, "notes_on_the_results": {"notes": ["The parameters are for atoms at rest. Velocities are for the γ ray of 77.3 keV. The splitting has the sign of eQVzz, for the ground level's tabulated quadrupole moment Q of +547 mb (Stone, IAEA, INDC(NDS)-0833, 2021).", "At Au the isomer shift comes out as +2.62 mm/s.", "By Löwdin's projections in the DFT code, Au's d orbitals hold 9.64 electrons, and dxy + dx²−y² − (dxz + dyz)/2 − dz² is 0.00, with z along the axis of Vzz. These counts move charge from anions to cations, so they compare only between sites with like neighbours, and to about 0.03 electron. A positive imbalance makes Vzz more positive, but uneven p orbitals, which aren't counted, often outweigh it.", "The isomer shift is against a source in Pt, from the density at the nucleus by a straight line that is fitted to the measured shifts of 12 sites. It misses those by nearly a fifth of their range, so the shift isn't given as a value."]}, "run_times": {"this_property": ["r²SCAN single point with electric field gradients (12 atoms, 960 k-points): 2.1 min on 4 vCPUs (Intel Xeon).", "r²SCAN single point with electric field gradients on a coarser k-mesh as a check (12 atoms, 480 k-points): 49 s on 4 vCPUs (Intel Xeon).", "r²SCAN single point (12 atoms, 480 k-points): 16 s on 16 vCPUs (AMD EPYC).", "Together these used 16 vCPU-minutes."]}}